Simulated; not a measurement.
{"formula": "FeS", "space_group": "Cmme", "property": "electric field gradients and quadrupole couplings", "method": {"name": "r²SCAN+rVV10", "program": "dft", "known_error": "In our tests on 74 crystals, none a known magnet or with a U, 83 quadrupole couplings lay typically 10% from the measured ones, but small ones can be far off, and in four salts with nearly degenerate d orbitals Fe's Mössbauer splittings were mostly 1.6 to 3 times too large."}, "notes": ["The gradients are for atoms at rest. Vzz is the tensor's principal value of largest size. A coupling is the size of eQVzz/h, for the isotope's tabulated quadrupole moment Q (Stone, IAEA, INDC(NDS)-0833, 2021).", "The gradients are those of the magnetic state, whose order, uneven filling of the orbitals or slight distortion can give a site a gradient or an asymmetry that the structure's symmetry forbids. Where it makes a site's atoms differ, the largest is given. An NQR line leaves out the hyperfine field of that order, which would split it.", "The remaining notes are on the crystal's structure and ground state.", "In square sheets of Fe in tetrahedra, r²SCAN gives moments that are too large, and often a gap. Real crystals with such sheets are mostly metals, with smaller moments or, as in FeSe and LiFeAs, no magnetic order.", "r²SCAN+rVV10 can choose the wrong magnetic order, or give one to a crystal that really has none."], "caution": "Some of these results are doubtful; see the notes after them.", "values": {"sites": {"Fe": {"Vzz_1e21_V_per_m2": 4.33, "asymmetry": 0.82}, "S": {"Vzz_1e21_V_per_m2": -1.69, "asymmetry": 0.71, "Vzz_axis": "along c", "isotope": "33S", "quadrupole_coupling_size_MHz": 2.83, "highest_NQR_line_MHz": 1.53}}}, "structure": {"cell": {"a": 5.303, "b": 5.51, "c": 5.025}, "sites": [["Fe", "4a", 0.25, 0, 0], ["S", "4g", 0, 0.25, 0.2506]], "relaxed_in": "r²SCAN+rVV10", "starting_structure": "a calculated one from the Open Quantum Materials Database"}, "ground_state": {"method": "r²SCAN+rVV10", "program": "dft", "energy_above_hull_meV_per_atom": 0, "magnetic_order": "antiferromagnetic"}, "notes_on_the_results": {"notes": ["By Löwdin's projections, S's p orbital along the axis of Vzz holds 1.63 electrons, and the two across it 1.57 each on average. These counts move charge from anions to cations, so they compare only between sites with like neighbours, and to about 0.03 electron. In our tests an imbalance of under 0.2 electron followed the gradient poorly.", "Where the asymmetry is near 1, Vzz's sign and axis say little.", "The remaining notes are on the crystal's structure and ground state.", "The crystal's relaxation moved far from the starting structure.", "The crystal's relaxation began in space group Cmce with 8 atoms in the primitive cell, and ended within 0.03 Å of the higher symmetry of space group Cmme."]}, "run_times": {"this_property": ["r²SCAN+rVV10 single point with electric field gradients (16 atoms, 144 k-points, spin-polarised): 29 s on 16 vCPUs (AMD EPYC).", "r²SCAN+rVV10 single point (16 atoms, 144 k-points, spin-polarised): 29 s on 16 vCPUs (AMD EPYC).", "Together these used 15 vCPU-minutes."]}}